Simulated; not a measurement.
{"formula": "C14H7ClN4O5", "space_group": "P-1", "property": "electric field gradients and quadrupole couplings", "method": {"name": "r²SCAN+rVV10", "program": "dft", "known_error": "In our tests on 74 crystals, 83 quadrupole couplings of various elements lay typically 10% from the measured ones, and within 25% four times in five, though small ones can be far off."}, "notes": ["The gradients are for atoms at rest. Vzz is the tensor's principal value of largest size. A coupling is the size of eQVzz/h, for the isotope's tabulated quadrupole moment Q (Stone, IAEA, INDC(NDS)-0833, 2021). A site's number counts its element's sites in the structure's order.", "Our tests had no ²H, and no ¹⁴N in a molecule. Where water or a CH₃, NH₃ or NH₄ group turns, a measured coupling is an average, and can be far smaller.", "The remaining notes are on the crystal's structure and ground state.", "In a crystal of molecules, the gap in r²SCAN+rVV10 was typically 35 to 45% narrower than by G₀W₀ in our tests."], "caution": "Some of these results are doubtful; see the notes after them.", "structure": {"cell": {"a": 7.175, "b": 7.712, "c": 12.772, "alpha": 87.77, "beta": 89.21, "gamma": 66.65}, "sites": [["C", "2i", 0.0649, 0.2608, 0.4692], ["C", "2i", 0.0954, 0.2187, 0.3614], ["C", "2i", 0.101, 0.3527, 0.2871], ["C", "2i", 0.1177, 0.0391, 0.3298], ["C", "2i", 0.1371, 0.3045, 0.1829], ["C", "2i", 0.1537, 0.9924, 0.2265], ["C", "2i", 0.1708, 0.121, 0.15], ["C", "2i", 0.3091, 0.8874, 0.0132], ["C", "2i", 0.3331, 0.0148, 0.8282], ["C", "2i", 0.3334, 0.8703, 0.8976], ["C", "2i", 0.364, 0.9848, 0.7217], ["C", "2i", 0.3666, 0.6936, 0.8593], ["C", "2i", 0.3982, 0.809, 0.6831], ["C", "2i", 0.4002, 0.6646, 0.7535], ["H", "2i", 0.0781, 0.4936, 0.3094], ["H", "2i", 0.1056, 0.9358, 0.3862], ["H", "2i", 0.1688, 0.8545, 0.2035], ["H", "2i", 0.1854, 0.1785, -0.0058], ["H", "2i", 0.3131, 0.1529, 0.8546], ["H", "2i", 0.3598, 0.099, 0.6687], ["H", "2i", 0.371, 0.5784, 0.912], ["O", "2i", 0.0638, 0.617, 0.14], ["O", "2i", 0.2046, 0.4136, 0.0212], ["O", "2i", 0.3274, 0.4009, 0.7488], ["O", "2i", 0.374, 0.7486, 0.0723], ["O", "2i", 0.4109, 0.5985, 0.3383], ["N", "2i", 0.0414, 0.2883, 0.5577], ["N", "2i", 0.1356, 0.4546, 0.1103], ["N", "2i", 0.2103, 0.07, 0.0469], ["N", "2i", 0.4418, 0.4747, 0.7181], ["Cl", "2i", 0.4243, 0.7767, 0.5505]], "relaxed_in": "r²SCAN+rVV10", "starting_structure": "a measured one from the Crystallography Open Database"}, "values": {"sites": {"C1": {"Vzz_1e21_V_per_m2": -3.58, "asymmetry": 0.05}, "C2": {"Vzz_1e21_V_per_m2": -1.78, "asymmetry": 0.09}, "C3": {"Vzz_1e21_V_per_m2": 3.76, "asymmetry": 0.4}, "C4": {"Vzz_1e21_V_per_m2": 3.85, "asymmetry": 0.26}, "C5": {"Vzz_1e21_V_per_m2": 2.77, "asymmetry": 0.66}, "C6": {"Vzz_1e21_V_per_m2": 2.78, "asymmetry": 0.58}, "C7": {"Vzz_1e21_V_per_m2": -2.79, "asymmetry": 0.55}, "C8": {"Vzz_1e21_V_per_m2": 3.09, "asymmetry": 0.81}, "C9": {"Vzz_1e21_V_per_m2": 3.48, "asymmetry": 0.11}, "C10": {"Vzz_1e21_V_per_m2": 2.03, "asymmetry": 0.58}, "C11": {"Vzz_1e21_V_per_m2": 2.88, "asymmetry": 0.4}, "C12": {"Vzz_1e21_V_per_m2": 3.52, "asymmetry": 0.37}, "C13": {"Vzz_1e21_V_per_m2": -3.15, "asymmetry": 0.39}, "C14": {"Vzz_1e21_V_per_m2": -2.44, "asymmetry": 1.0}, "H1": {"Vzz_1e21_V_per_m2": 2.7, "asymmetry": 0.05, "isotope": "2H", "quadrupole_coupling_size_MHz": 0.186, "highest_NQR_line_MHz": 0.142}, "H2": {"Vzz_1e21_V_per_m2": 2.78, "asymmetry": 0.05, "isotope": "2H", "quadrupole_coupling_size_MHz": 0.192, "highest_NQR_line_MHz": 0.147}, "H3": {"Vzz_1e21_V_per_m2": 2.84, "asymmetry": 0.07, "isotope": "2H", "quadrupole_coupling_size_MHz": 0.196, "highest_NQR_line_MHz": 0.151}, "H4": {"Vzz_1e21_V_per_m2": 3.34, "asymmetry": 0.21, "isotope": "2H", "quadrupole_coupling_size_MHz": 0.231, "highest_NQR_line_MHz": 0.185}, "H5": {"Vzz_1e21_V_per_m2": 2.8, "asymmetry": 0.08, "isotope": "2H", "quadrupole_coupling_size_MHz": 0.193, "highest_NQR_line_MHz": 0.149}, "H6": {"Vzz_1e21_V_per_m2": 2.83, "asymmetry": 0.06, "isotope": "2H", "quadrupole_coupling_size_MHz": 0.196, "highest_NQR_line_MHz": 0.15}, "H7": {"Vzz_1e21_V_per_m2": 2.71, "asymmetry": 0.06, "isotope": "2H", "quadrupole_coupling_size_MHz": 0.187, "highest_NQR_line_MHz": 0.143}, "O1": {"Vzz_1e21_V_per_m2": -22.2, "asymmetry": 0.66, "isotope": "17O", "quadrupole_coupling_size_MHz": 13.7, "highest_NQR_line_MHz": 3.85}, "O2": {"Vzz_1e21_V_per_m2": -21.5, "asymmetry": 0.77, "isotope": "17O", "quadrupole_coupling_size_MHz": 13.3, "highest_NQR_line_MHz": 3.66}, "O3": {"Vzz_1e21_V_per_m2": -22.4, "asymmetry": 0.6, "isotope": "17O", "quadrupole_coupling_size_MHz": 13.8, "highest_NQR_line_MHz": 3.91}, "O4": {"Vzz_1e21_V_per_m2": -16.0, "asymmetry": 0.06, "isotope": "17O", "quadrupole_coupling_size_MHz": 9.92, "highest_NQR_line_MHz": 2.97}, "O5": {"Vzz_1e21_V_per_m2": -22.4, "asymmetry": 0.6, "isotope": "17O", "quadrupole_coupling_size_MHz": 13.8, "highest_NQR_line_MHz": 3.91}, "N1": {"Vzz_1e21_V_per_m2": -7.98, "asymmetry": 0.12, "isotope": "14N", "quadrupole_coupling_size_MHz": 3.94, "highest_NQR_line_MHz": 3.08}, "N2": {"Vzz_1e21_V_per_m2": -2.07, "asymmetry": 0.33, "isotope": "14N", "quadrupole_coupling_size_MHz": 1.02, "highest_NQR_line_MHz": 0.85}, "N3": {"Vzz_1e21_V_per_m2": -6.77, "asymmetry": 0.51, "isotope": "14N", "quadrupole_coupling_size_MHz": 3.35, "highest_NQR_line_MHz": 2.94}, "N4": {"Vzz_1e21_V_per_m2": -2.02, "asymmetry": 0.3, "isotope": "14N", "quadrupole_coupling_size_MHz": 0.996, "highest_NQR_line_MHz": 0.822}, "Cl": {"Vzz_1e21_V_per_m2": 37.1, "asymmetry": 0.2, "Vzz_axis": "towards a neighbouring C", "isotope": "35Cl", "quadrupole_coupling_size_MHz": 73.2, "highest_NQR_line_MHz": 36.8}}}, "ground_state": {"method": "r²SCAN+rVV10", "program": "dft", "energy_above_hull_meV_per_atom": 471, "magnetic_order": "none"}, "notes_on_the_results": {"notes": ["By Löwdin's projections, Cl's p orbital along the axis of Vzz holds 1.24 electrons, and the two across it 1.92 each on average. These counts move charge from anions to cations, so they compare only between sites with like neighbours, and to about 0.03 electron. In our tests such counts followed large changes of a gradient, but not always those of about 10%.", "Where the asymmetry is near 1, Vzz's sign and axis say little.", "The remaining notes are on the crystal's structure and ground state.", "Its volume ends 7% smaller than in the measured structure from which it began. The calculation leaves out thermal and zero-point expansion."]}, "run_times": {"this_property": ["r²SCAN+rVV10 single point with electric field gradients (62 atoms, 80 k-points): 50 s on 16 vCPUs (Intel Xeon).", "r²SCAN+rVV10 single point (62 atoms, 80 k-points): 91 s on 16 vCPUs (Intel Xeon).", "Together these used 38 vCPU-minutes."]}}